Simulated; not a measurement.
{"formula": "Cs2TlTeSe", "space_group": "P2_1/m", "property": "electric field gradients and quadrupole couplings", "method": {"name": "r²SCAN+rVV10", "program": "dft", "known_error": "In our tests on 74 crystals, 83 quadrupole couplings of various elements lay typically 10% from the measured ones, and within 25% four times in five, though small ones can be far off."}, "notes": ["The gradients are for atoms at rest. Vzz is the tensor's principal value of largest size. A coupling is the size of eQVzz/h, for the isotope's tabulated quadrupole moment Q (Stone, IAEA, INDC(NDS)-0833, 2021). A site's number counts its element's sites in the structure's order.", "Spin–orbit coupling is left out, which can move the gradients at and beside Tl and Te. In our tests it moved some heavy elements' by next to nothing, and Bi's in Bi₂Se₃ by over half.", "We haven't compared a gradient at Tl with measurement, so the known error doesn't cover it."], "caution": "Some of these results are doubtful; see the notes after them.", "values": {"sites": {"Cs1": {"Vzz_1e21_V_per_m2": 3.93, "asymmetry": 0.02, "Vzz_axis": "at 87° to its shortest bond (to Se)", "isotope": "133Cs", "quadrupole_coupling_size_MHz": 0.326, "highest_NQR_line_MHz": 0.07}, "Cs2": {"Vzz_1e21_V_per_m2": 4.1, "asymmetry": 0.43, "Vzz_axis": "at 64° to its shortest bond (to Se)", "isotope": "133Cs", "quadrupole_coupling_size_MHz": 0.34, "highest_NQR_line_MHz": 0.071}, "Tl": {"Vzz_1e21_V_per_m2": -29.5, "asymmetry": 0.6}, "Te": {"Vzz_1e21_V_per_m2": 42.8, "asymmetry": 0.59}, "Se": {"Vzz_1e21_V_per_m2": 26.1, "asymmetry": 0.11}}}, "structure": {"cell": {"a": 8.143, "b": 5.722, "c": 8.957, "beta": 93.6}, "sites": [["Cs", "2e", 0.1332, 0.25, 0.449], ["Cs", "2e", 0.2418, 0.25, 0.9856], ["Tl", "2e", 0.5493, 0.25, 0.6631], ["Te", "2e", 0.5944, 0.25, 0.3142], ["Se", "2e", 0.8611, 0.25, 0.7811]], "relaxed_in": "r²SCAN+rVV10", "starting_structure": "a calculated one from the Alexandria database"}, "ground_state": {"method": "r²SCAN+rVV10", "program": "dft", "energy_above_hull_meV_per_atom": 29, "magnetic_order": "none"}, "notes_on_the_results": {"notes": ["At Tl, Te and Se, a coarser mesh of k-points may change the gradient by up to a quarter, or by 0.04 × 10²¹ V/m² where it is small.", "The remaining notes are on the crystal's structure and ground state.", "The crystal's relaxation moved far from the starting structure."]}, "run_times": {"this_property": ["r²SCAN+rVV10 single point with electric field gradients, 2 runs (10 atoms): 20 s (448 k-points) and 52 s (924 k-points) on 16 vCPUs (Intel Xeon)."]}}